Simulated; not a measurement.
{"formula": "NiAuSn4", "space_group": "P2_1/c", "property": "Bader charges", "method": {"name": "r²SCAN, with Bader's analysis of the density", "program": "our DFT code", "known_error": "In our tests on over 100 crystals, our DFT code's and VASP's mean charges of an element differed by 0.01 e in the median, and by about 0.3 e at most, in perchlorates, where our DFT code's match a calculation with all the electrons."}, "notes": ["A Bader charge is not an oxidation state: in a salt it's usually smaller, and in an alloy it also counts how the atoms share the space.", "Our own script averages the atoms' charges, and gives any maximum of the density on a bond between two like atoms of a non-metal or metalloid to those atoms.", "Electrons between the atoms, as in an electride, count as an atom's unless the density has a maximum there.", "The values leave out spin–orbit coupling.", "The remaining notes are on the crystal's structure and ground state.", "r²SCAN puts grey tin, the reference for Sn, about 0.1 eV per atom too far below white tin, the metal (against the real difference in Mehl et al., arXiv:2010.07168). So a metal's formation energy can be about 0.1 eV too high for each Sn atom, as our fit to measured intermetallics also finds, with a wide scatter. That changes its energy above the hull only where elemental Sn is a competing phase."], "values": {"mean_charges_e": {"Ni": -0.65, "Au": -0.83, "Sn": 0.37}, "mean_basin_volumes_Å3": {"Ni": 15.7, "Au": 27.1, "Sn": 24.2}}, "structure": {"cell": {"a": 6.503, "b": 6.537, "c": 6.615, "beta": 97.33}, "sites": [["Ni", "2a", 0, 0, 0], ["Au", "2d", 0.5, 0, 0.5], ["Sn", "4e", 0.0726, 0.1495, 0.6604], ["Sn", "4e", 0.3613, 0.6213, 0.6059]], "relaxed_in": "r²SCAN", "starting_structure": "a calculated one from the Alexandria database"}, "ground_state": {"method": "r²SCAN", "program": "our DFT code", "energy_above_hull_meV_per_atom": 89, "magnetic_order": "none"}, "run_times": {"this_property": ["Our DFT code, r²SCAN single point with Bader charges (12 atoms, 320 k-points): 46 s on 16 vCPUs (Intel Xeon)."]}}